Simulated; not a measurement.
{"formula": "Mg3Ag4", "space_group": "I4/mmm", "property": "plasma frequency and Fermi velocity", "method": {"name": "r²SCAN", "program": "The DFT code and BoltzTraP2 26.3.1", "known_error": "In our tests on 28 metals, its plasma frequencies missed the measured ones by 13% in the median and were mostly too high, most of all in the magnets Fe and FeSn, at 1.7 and 2.6 times the measured."}, "notes": ["BoltzTraP2 interpolated the bands from 157 irreducible k-points. The sums over the Fermi surface are at 300 K, without spin–orbit coupling. The plasma frequency is Drude's, unscreened. All electrons are taken to have one mean free path λ, which isn't calculated. Correlations that make electrons heavier are left out."], "values": {"plasma_frequency_eV": 7.84, "rms_fermi_velocity_1e5_m_per_s": 12.5, "resistivity_times_mean_free_path_1e-16_ohm_m2": 10.3, "lowest_plasma_frequency_eV": 7.78, "highest_plasma_frequency_eV": 7.96, "resistivity_times_mean_free_path_along_best_axis_1e-16_ohm_m2": 10.0, "resistivity_times_mean_free_path_along_worst_axis_1e-16_ohm_m2": 11.1}, "structure": {"cell": {"a": 3.315, "c": 22.775}, "sites": [["Mg", "2a", 0, 0, 0], ["Mg", "4e", 0, 0, 0.1445], ["Ag", "4e", 0, 0, 0.2857], ["Ag", "4e", 0, 0, 0.4276]], "relaxed_in": "r²SCAN", "starting_structure": "a calculated one from the Alexandria database"}, "ground_state": {"method": "r²SCAN", "program": "dft", "energy_above_hull_meV_per_atom": 9, "magnetic_order": "none"}, "notes_on_the_results": {"notes": ["The plasma frequency is 7.78 eV in the ab plane and 7.96 along c, with a root mean square of 7.84. On their own k-mesh, these sums have 0.27 states per eV and atom at the Fermi level.", "The resistivity times λ is 10.0 × 10⁻¹⁶ Ω m² in the ab plane and 11.1 along c, with a harmonic mean of 10.3."]}, "run_times": {"this_property": ["r²SCAN single point with band energies, 2 runs (7 atoms, 400 k-points): 13 s (bands at 72 k-points) and 17 s (bands at 157 k-points) on 4 vCPUs (AMD EPYC).", "r²SCAN single point with band energies (7 atoms, 400 k-points, bands at 320 k-points): 9 s on 16 vCPUs (AMD EPYC).", "BoltzTraP2, band interpolation and Boltzmann transport, 2 runs (7 atoms): 15 s (6 bands, 157 irreducible k-points) and 16 s (5 bands, 72 irreducible k-points) on 4 vCPUs (AMD EPYC).", "Together these used 6.5 vCPU-minutes."]}}